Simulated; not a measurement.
{"formula": "Th5Sn4", "space_group": "P6_3/mcm", "property": "Mössbauer parameters", "of": {"nucleus": "119Sn"}, "method": {"name": "r²SCAN", "program": "dft", "known_error": "In our tests its isomer shifts missed 27 measured ones by 0.12 mm/s on average, and its splittings were typically a quarter off, and too large for tin(II)."}, "notes": ["The parameters are for atoms at rest. Velocities are for the γ ray of 23.87 keV. The splitting has the sign of eQVzz, for the excited level's tabulated quadrupole moment Q of −132 mb (Stone, IAEA, INDC(NDS)-0833, 2021). A site's number counts its element's sites in the structure's order.", "The isomer shift is against CaSnO₃ or SnO₂, from the density at the nucleus by a straight line that is fitted to the measured shifts of 27 sites. How well it ranks similar crystals hasn't been tested.", "Spin–orbit coupling is left out, which can move the gradients at and beside Th and Sn. In our tests it moved some heavy elements' by next to nothing, and Bi's in Bi₂Se₃ by over half."], "caution": "The crystal's structure or ground state is in some doubt; see the notes after the results.", "structure": {"cell": {"a": 9.719, "c": 6.585}, "sites": [["Th", "4d", "1/3", "2/3", 0], ["Th", "6g", 0.2778, 0, 0.25], ["Sn", "2b", 0, 0, 0], ["Sn", "6g", 0.6178, 0, 0.25]], "relaxed_in": "r²SCAN", "starting_structure": "a measured one from the Crystallography Open Database"}, "values": {"sites": {"Sn1": {"isomer_shift_mm_per_s": 2.03, "quadrupole_splitting_mm_per_s": -1.53, "Vzz_1e21_V_per_m2": 18.4, "asymmetry": 0, "Vzz_axis": "along c (towards a neighbouring Sn)"}, "Sn2": {"isomer_shift_mm_per_s": 1.84, "quadrupole_splitting_mm_per_s": 0.34, "Vzz_1e21_V_per_m2": -4.1, "asymmetry": 0.12, "Vzz_axis": "at right angles to c"}}, "mean_isomer_shift_mm_per_s": 1.89}, "ground_state": {"method": "r²SCAN", "program": "dft", "energy_above_hull_meV_per_atom": 0, "magnetic_order": "none"}, "notes_on_the_results": {"notes": ["By Löwdin's projections, Sn1's valence shell holds 1.31 s and 2.81 p electrons, of which the p orbital along the axis of Vzz holds 0.81 electrons, and the two across it 1.00 each on average; Sn2's valence shell holds 1.35 s and 2.95 p electrons, of which the p orbital along the axis of Vzz holds 1.01 electrons, and the two across it 0.97 each on average. These counts move charge from anions to cations, so they compare only between sites with like neighbours, and to about 0.03 electron. In our tests an imbalance of under 0.2 electron followed the gradient poorly. In a few test crystals an s electron was worth about +3.6 mm/s of shift, and a p electron −0.4.", "The remaining notes are on the crystal's structure and ground state.", "Learned potentials relaxed some other structures of this formula and put them higher, and DFT didn't calculate them, so one may still be lower."]}, "run_times": {"this_property": ["r²SCAN single point with electric field gradients, 2 runs (18 atoms): 14 s (200 k-points) and 21 s (490 k-points) on 16 vCPUs (AMD EPYC).", "r²SCAN single point (18 atoms, 200 k-points): 22 s on 16 vCPUs (AMD EPYC).", "Together these used 15 vCPU-minutes."]}}